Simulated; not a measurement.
{"formula": "CsBaCo2Br8", "space_group": "P-1", "property": "refractive index and optical absorption", "method": {"name": "r²SCAN+U+rVV10 by independent particles, moved to HSE06's gap, without excitons, local fields, phonons or spin–orbit coupling", "program": "dft", "known_error": "We have no test on magnets, and in our tests on 54 other crystals with direct gaps over 1.2 eV, it missed the refractive index measured below the gap by 3% on average."}, "notes": ["HSE06 can hold up moments and open a false gap in a compound that is really a metal, as many with one d electron or a mixed valence are.", "The onsets share the error of HSE06's gap. In our tests on 44 magnetic insulators of 3d metals, HSE06 missed the measured gap, mostly an edge of absorption, by 0.7 eV on average, and was usually too wide.", "The remaining notes are on the crystal's structure and ground state.", "In our tests on five chlorides and bromides, the gap in r²SCAN with a U was up to 1.5 eV too narrow.", "r²SCAN+U+rVV10 can choose the wrong magnetic order, or give one to a crystal that really has none.", "With a U, an order of the d orbitals can distort a crystal far more than it really does."], "caution": "Some of these results are doubtful; see the notes after them.", "structure": {"cell": {"a": 6.884, "b": 7.117, "c": 10.548, "alpha": 71.94, "beta": 89.78, "gamma": 61.23}, "sites": [["Cs", "1a", 0, 0, 0], ["Ba", "1f", 0.5, 0, 0.5], ["Co", "2i", 0.2798, 0.5002, 0.7603], ["Br", "2i", 0.0514, 0.1296, 0.3109], ["Br", "2i", 0.2248, 0.2191, 0.7127], ["Br", "2i", 0.3706, 0.3795, 0.0048], ["Br", "2i", 0.3963, 0.5063, 0.3251]], "relaxed_in": "r²SCAN+U+rVV10 (U = 2.3 eV on Co)", "starting_structure": "a calculated one from the Alexandria database"}, "values": {"refractive_index_at_long_wavelengths": 1.94, "electronic_permittivity": 3.76, "refractive_index_at_589_nm": 1.88, "refractive_index_at_589_nm_by_polarisation": {"at 41° from c": 1.64, "at 56° from c": 1.79, "at 31° from a": 2.19}, "birefringence_at_long_wavelengths": 0.23, "birefringence_at_589_nm": 0.55, "abbe_number": null, "onset_of_direct_absorption_at_1_per_μm_eV": 1.15, "onset_above_band_gap_eV": 0.0, "onset_of_direct_absorption_at_10_per_μm_eV": 3.98, "direct_absorption_at_589_nm_per_μm": 5.0, "efficiency_of_an_ideal_solar_cell_0.5_μm_thick_by_direct_absorption_percent": 31.6}, "ground_state": {"method": "r²SCAN+U+rVV10", "program": "dft", "energy_above_hull_meV_per_atom": 112, "magnetic_order": "antiferromagnetic"}, "notes_on_the_results": {"notes": ["Every transition is moved up by 0.67 eV, which makes the least direct gap 1.15 eV, as in HSE06. That is also its band gap.", "The transition across r²SCAN+U+rVV10's least direct gap is weak: its Kane energy 2|p|²/m is 0.03 eV, as a mean over polarisations. No transition at that point up to 3.0 eV higher has a mean Kane energy of 1 eV.", "The polarisations' onsets lie close together: their spread, from where one reaches 1 per μm to where all do, is 0.07 eV.", "Up to 8 eV, the mean ε₂, smoothed by 0.1 eV, has 5 peaks, of which the lowest in energy and the most prominent are 1.6 at 1.4 eV, 0.76 at 2.9 eV, 1.9 at 4.1 eV and 3.0 at 7.3 eV.", "Light of 589 nm lies above the direct gap, so the index there is the real part of a complex one, which we haven't tested and which can change fast with the wavelength. The mean index doesn't rise from 656 nm to 486, where it is 1.82 and 1.79, so it has no Abbe number.", "Sunlight (AM1.5G) offers 42.5 mA/cm² above the band gap of 1.15 eV, of which a film 500 nm thick on a mirror, with no reflection at its front, absorbs 40.2. With only the radiative loss of a perfect absorber with that gap, a film's efficiency would be 31.6%. That is as uncertain as the absorption near the edge.", "The shift exceeds the gap that it corrects, so the strength of the absorption near the edge is uncertain. Where that absorption is strong, the index is uncertain too, even at long wavelengths. In a magnet one shift for all transitions is crude, and those within an ion's own shell, which colour many such crystals, are missing.", "The remaining notes are on the crystal's structure and ground state.", "The crystal's relaxation began in space group R-3 with 12 atoms in the primitive cell, and didn't keep that symmetry."]}, "run_times": {"this_property": ["HSE06 single point with band energies (24 atoms, 8 k-points, bands at 5 k-points, spin-polarised): 2.2 min on 32 vCPUs (Intel Xeon).", "r²SCAN+U+rVV10 single point with independent-particle optics (24 atoms, 54 k-points, 283 bands, k·p interpolation between the k-points, spin-polarised): 5.9 min on 16 vCPUs (Intel Xeon).", "r²SCAN+U+rVV10 single point with independent-particle optics (24 atoms, 54 k-points, 1 k-point for the optics, 63 empty bands, spin-polarised): 3.9 min on 16 vCPUs (Intel Xeon).", "Together these used 3.8 vCPU-hours."]}}